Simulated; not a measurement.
{"formula": "CdMn3I8", "space_group": "R-3m", "property": "refractive index and optical absorption", "method": {"name": "r²SCAN+U+rVV10 by independent particles, moved to HSE06's gap, without excitons, local fields, phonons or spin–orbit coupling", "program": "dft", "known_error": "We have no test on magnets, and in our tests on 54 other crystals with direct gaps over 1.2 eV, it missed the refractive index measured below the gap by 3% on average."}, "notes": ["In a magnet one shift for all transitions is crude, and those within an ion's own shell, which colour many such crystals, are missing. Local fields would lower the index and the absorption most for light polarised perpendicular to its layers. In our tests on four layered semiconductors, that index less the one within the layers was 0.2 to 0.6 too high, so a large birefringence may be half the real one, and a small one many times too small or of the wrong sign. If p, d or f levels of I form a band edge, spin–orbit coupling mixes them, which can brighten a weak or forbidden transition, though not one that parity forbids, and can shrink the spread between polarisations.", "Spin–orbit coupling, which is left out, narrows the band gap by an estimated 0.29 eV, and may move the onsets by as much.", "The onsets share the error of HSE06's gap. We have no test on such magnets, and in our tests on 44 magnetic insulators of 3d metals HSE06 missed the measured gap by 0.7 eV on average.", "The remaining notes are on the crystal's structure and ground state.", "In our tests on five chlorides and bromides, the gap in r²SCAN with a U was up to 1.5 eV too narrow.", "With spin–orbit coupling a gap in r²SCAN+U+rVV10 is usually too narrow, so it needn't be nearer the real one than the gap without.", "r²SCAN+U+rVV10 can choose the wrong magnetic order, or give one to a crystal that really has none."], "caution": "The crystal's structure or ground state is in some doubt; see the notes after the results.", "values": {"refractive_index_at_long_wavelengths": 2.18, "electronic_permittivity": 4.76, "refractive_index_at_589_nm": 2.27, "refractive_index_at_589_nm_by_polarisation": {"across c": 2.3, "along c": 2.23}, "birefringence_at_long_wavelengths": 0.055, "birefringence_at_589_nm": 0.069, "abbe_number": null, "onset_of_direct_absorption_at_1_per_μm_eV": 3.27, "onset_above_band_gap_eV": 0.59, "onset_of_direct_absorption_at_10_per_μm_eV": 4.39, "direct_absorption_at_589_nm_per_μm": 0, "efficiency_of_an_ideal_solar_cell_0.5_μm_thick_by_direct_absorption_percent": 2.0}, "structure": {"cell": {"a": 8.344, "c": 20.62}, "sites": [["Cd", "3a", 0, 0, 0], ["Mn", "9e", 0.5, 0, 0], ["I", "6c", 0, 0, 0.2526], ["I", "18h", 0.1635, 0.8365, 0.5849]], "relaxed_in": "r²SCAN+U+rVV10 (U = 1.7 eV on Mn)", "starting_structure": "a calculated one from the Alexandria database"}, "ground_state": {"method": "r²SCAN+U+rVV10", "program": "dft", "energy_above_hull_meV_per_atom": 2, "magnetic_order": "antiferromagnetic"}, "notes_on_the_results": {"notes": ["Every transition is moved up by 0.52 eV, which makes the least direct gap 2.68 eV, as in HSE06. That is also its band gap.", "The transition across r²SCAN+U+rVV10's least direct gap is forbidden or nearly so: its Kane energy 2|p|²/m is under 0.01 eV. The first transition at that point whose mean Kane energy is 1 eV or more lies 0.47 eV higher.", "Direct absorption that is under 1 per μm, but can still matter in a thick piece, begins at the least direct gap of 2.68 eV.", "Some polarisation reaches 1 per μm at 3.24 eV, and at 3.57 eV all of them do, a spread of 0.33 eV. By axis, it is first reached at 3.24 eV across c and 3.57 eV along c. In between, the strongest absorption falls back to 1.4 per μm, at 3.56 eV.", "Up to 10 eV, the mean ε₂, smoothed by 0.1 eV, has peaks of 8.6 at 7.2 eV and 5.9 at 8.8 eV.", "The mean index rises by 0.0724 from 656 to 486 nm, for an Abbe number of 17.6, which doesn't count, since the crystal absorbs at or near those wavelengths.", "Sunlight (AM1.5G) offers 4.2 mA/cm² above the band gap of 2.68 eV, of which a film 500 nm thick on a mirror, with no reflection at its front, absorbs 0.9. With only the radiative loss of a perfect absorber with that gap, a film's efficiency would be 2.0%.", "The remaining notes are on the crystal's structure and ground state.", "The crystal's relaxation began in space group C2/m with 12 atoms in the primitive cell, and ended within 0.03 Å of the higher symmetry of space group R-3m.", "The ground state's band edges weren't searched for again with spin–orbit coupling, so its gap with that may be too wide."]}, "run_times": {"this_property": ["HSE06 single point with band energies (24 atoms, 9 k-points, bands at 5 k-points, spin-polarised): 1.7 min on 32 vCPUs (Intel Xeon).", "r²SCAN+U+rVV10 single point with independent-particle optics (24 atoms, 60 k-points, 30-point k-mesh for the optics, 372 bands, k·p interpolation between the k-points, spin-polarised): 6.7 min on 16 vCPUs (Intel Xeon).", "r²SCAN+U+rVV10 single point with independent-particle optics (24 atoms, 60 k-points, 1 k-point for the optics, 78 empty bands, spin-polarised): 58 s on 16 vCPUs (AMD EPYC).", "Together these used 2.9 vCPU-hours."]}}